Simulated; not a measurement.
{"formula": "ZrNbB2", "space_group": "Amm2", "property": "optical response and colour of a metal", "method": {"name": "r²SCAN", "program": "dft", "known_error": "In our tests on 21 metals, its reflectance near 633 nm missed the measured one by 4 percentage points in the median, but by 19 to 28 in copper, TiN and AuAl₂, and in an earlier test by 38 in VN."}, "notes": ["The spectrum is that of independent particles, without local fields or spin–orbit coupling. The free electrons' damping isn't calculated, but taken as 0.1 eV. The transitions between bands are smeared by 0.1 eV, and their lifetimes, which would smooth peaks and dips, are left out.", "A reflectance is a flat surface's at normal incidence, and the colour is that of its mirror reflection in daylight. They and ε are means over polarisations. The film is free-standing and has that mean ε, and the sunlight is AM1.5G. The sphere is far smaller than the wavelength, and a value for a range is a mean over photon energy.", "The lowest plasmon is taken as the first energy at which ε₁ rises through zero with an ε₂ under 2, or under 5 if that zero is sharp. The strongest peak of energy loss can lie far higher. Over 8 eV ε₁ often grazes zero, so the plasmon can be many eV wide, and another zero could have counted. Its energy hasn't been tested against measurement."], "structure": {"cell": {"a": 3.186, "b": 3.412, "c": 9.167}, "sites": [["Zr", "2a", 0, 0, 0], ["Nb", "2b", 0.5, 0, 0.2868], ["B", "2a", 0, 0, 0.7066], ["B", "2b", 0.5, 0, 0.6009]], "relaxed_in": "r²SCAN", "starting_structure": "a calculated one from the Materials Project"}, "values": {"unscreened_plasma_energy_of_free_electrons_eV": 4.63, "least_unscreened_plasma_energy_over_polarisations_eV": 3.25, "polarisation_of_plasmon_and_onset": "along a", "lowest_plasmon_eV": 20.56, "interband_onset_eV": null, "reflectance_percent": {"450 nm": 43, "550 nm": 46, "633 nm": 50, "650 nm": 51}, "permittivity_at_633_nm": {"ε1": 5.8, "ε2": 19}, "interband_ε2": {"0.5 eV": 13, "0.75 eV": 15, "1 eV": 16, "1.25 eV": 19, "1.5 eV": 23, "2 eV": 18, "3 eV": 15, "5 eV": 13}, "colour_CIELAB": {"L*": 74, "a*": 2, "b*": 4, "C*": 5}, "sunlight_absorbed_by_an_opaque_piece_percent": 48, "daylight_through_a_10_nm_film_percent": 26, "width_of_hyperbolic_range_eV": 0.12, "absorption_of_a_small_sphere_in_water_um2_per_um3": {"400 to 700 nm": 13, "700 to 1350 nm": 4.7}, "mean_interband_ε2_from_800_to_2500_nm": 17}, "ground_state": {"method": "r²SCAN", "program": "dft", "energy_above_hull_meV_per_atom": 46, "magnetic_order": "none"}, "notes_on_the_results": {"notes": ["The free electrons' plasma energy is 4.63 eV (6.4 along a, 3.5 along b and 3.2 along c). The plasmon is given for light polarised along a, where the crystal conducts best. That polarisation's ε₁ first rises through zero at 2.17 eV, but with an ε₂ of 10 that is too damped to count as a plasmon. The lowest zero that is sharp, or has little loss, is the plasmon at 20.56 eV.", "Up to 8 eV, the mean ε₂ of the transitions between bands has a local peak of 23 at 1.5 eV. For light polarised along a, the ε₂ of the transitions between bands is already over 1 at 0.3 eV, the lowest energy that is looked at, so no onset is given. A clear window, in which it stays under 1 just above the plasmon, is looked for only where the plasmon lies under 5 eV.", "At 633 nm, by axis, ε is −2.6 + 12i along a, 11 + 22i along b and 9.4 + 22i along c.", "The absorption of a small sphere of it in water has no strong, clear peak between 0.5 and 5 eV, but rises to 41 μm² per μm³ by 5 eV. The sphere's plasmon needs ε₁ near −3.5 and a small ε₂.", "From 0.87 eV to 0.99 eV the crystal is hyperbolic: ε₁ is negative for one polarisation and positive for another, and in both larger in size than ε₂. The loss matters least at 0.95 eV, where ε is −25 + 23i along a, 14 + 15i along b and 17 + 16i along c. Its lower end is set by the positive ε₁, and just beyond it ε is 15 + 15i along c. Its upper end is set by the negative ε₁, and just beyond it ε is −21 + 22i along a."]}, "run_times": {"this_property": ["r²SCAN single point with independent-particle optics (4 atoms, 1,200 k-points, 600-point k-mesh for the optics, 43 bands, k·p interpolation between the k-points): 34 s on 4 vCPUs (AMD EPYC)."]}}